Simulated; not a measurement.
{"formula": "Pd2Ag5", "space_group": "C2/m", "property": "orbital make-up of the electronic states", "method": {"name": "r²SCAN, with Löwdin's projections of the states", "program": "our DFT code", "known_error": "In our tests on 61 crystals, our DFT code and VASP agreed within 0.05 eV on a centre and 1 point on a share nine times in ten, but another choice of orbitals often changes a share by 10 to 60% of itself, and typically moves a centre by 0.1 eV, or by 0.3 for an early metal's d and 0.7 for a metal's p."}, "notes": ["Our DFT code projects the states on free atoms' orbitals, made orthogonal by Löwdin's method, and our own script averages over energy, so counts and shares are approximate.", "A shell's centre is the mean energy of the middle 80% of its filled states, over all its element's atoms, and its marks are the means around their 10% and 90% points. Its count includes its share of the bonds, so a formally empty shell has one too.", "Energies are from the Fermi level, and states are counted down to −12 eV. A shell may have gaps between its marks, so its centre is a mean and needn't be a level. Weight in a distant band can pull a mark far out, and the centre too.", "Densities of states are of both spins, and are converged to about 5%, except beside narrow peaks and in dips. Those at the Fermi level are averaged over about 0.1 eV, so beside a steep edge they take in its tail."], "caution": "Some of these results are doubtful; see the notes after them.", "structure": {"cell": {"a": 9.022, "b": 4.053, "c": 6.378, "beta": 98.09}, "sites": [["Pd", "4i", 0.429, 0, 0.287], ["Ag", "2a", 0, 0, 0], ["Ag", "4i", 0.1417, 0, 0.43], ["Ag", "4i", 0.2859, 0, 0.8569]], "relaxed_in": "r²SCAN", "starting_structure": "a calculated one from the Alexandria database"}, "values": {"filled_shells": {"Pd 4d": {"electrons_per_atom": 9.6, "centre_eV": -2.14, "lower_mark_eV": -4.6, "upper_mark_eV": -1.1}, "Ag 4d": {"electrons_per_atom": 9.9, "centre_eV": -4.59, "lower_mark_eV": -5.9, "upper_mark_eV": -2.9}}, "states_at_the_fermi_level_per_eV_per_atom": 0.25, "mean_states_per_eV_per_atom_in_ranges_from_the_fermi_level": {"−1.5 to 0 eV": 0.72, "−0.3 to 0 eV": 0.24, "0 to 0.3 eV": 0.27, "0 to 1.5 eV": 0.27}, "shares_at_the_fermi_level_percent": {"Pd 4d": 27, "Ag 4d": 11, "the rest": 62}, "states_at_the_fermi_level_per_eV_per_atom_of_its_element": {"Pd 4d": 0.24, "Ag 4d": 0.041}}, "ground_state": {"method": "r²SCAN", "program": "our DFT code", "energy_above_hull_meV_per_atom": 0, "magnetic_order": "none"}, "notes_on_the_results": {"notes": ["Within 1.5 eV of the Fermi level the density of states, per eV and atom and averaged over about 0.1 eV, is highest (2.30) at the lower end of that range. Within 1.5 eV of the Fermi level it is lowest (0.22) at −0.45 eV.", "The rest of the states lies in shells that aren't named, such as most elements' outer s, or in no orbital, as between the atoms. At the Fermi level it is so large that the named shells are a poor description. Most metals' empty p shells aren't projected on, so their neighbours' counts and shares take in part of that weight."]}, "run_times": {"this_property": ["Our DFT code, r²SCAN single point with density of states (7 atoms, 600 k-points, 3,564-point k-mesh for the density of states): 35 s on 16 vCPUs (AMD EPYC)."]}}